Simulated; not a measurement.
{"formula": "Ti2CuGa", "space_group": "P4/mmm", "property": "Bader charges", "method": {"name": "r²SCAN, with Bader's analysis of the density", "program": "our DFT code", "known_error": "In our tests on over 100 crystals, our DFT code's and VASP's mean charges of an element differed by 0.01 e in the median, and by about 0.3 e at most, in perchlorates, where our DFT code's match a calculation with all the electrons."}, "notes": ["A Bader charge is not an oxidation state: in a salt it's usually smaller, and in an alloy it also counts how the atoms share the space.", "Our own script averages the atoms' charges, and gives any maximum of the density on a bond between two like atoms of a non-metal or metalloid to those atoms.", "Electrons between the atoms, as in an electride, count as an atom's unless the density has a maximum there.", "The remaining notes are on the crystal's structure and ground state.", "r²SCAN can give a metal moments that are too large, or that the real one lacks, and can choose the wrong order."], "caution": "The crystal's structure or ground state is in some doubt; see the notes after the results.", "values": {"mean_charges_e": {"Ti": 1.08, "Cu": -1.15, "Ga": -1.01}, "mean_basin_volumes_Å3": {"Ti": 11.5, "Cu": 17.3, "Ga": 19.3}}, "structure": {"cell": {"a": 2.792, "c": 7.65}, "sites": [["Ti", "2g", 0, 0, 0.239], ["Cu", "1c", 0.5, 0.5, 0], ["Ga", "1d", 0.5, 0.5, 0.5]], "relaxed_in": "r²SCAN", "starting_structure": "a calculated one from the Alexandria database"}, "ground_state": {"method": "r²SCAN", "program": "our DFT code", "energy_above_hull_meV_per_atom": 62, "magnetic_order": "antiferromagnetic"}, "notes_on_the_results": {"notes": ["The remaining notes are on the crystal's structure and ground state.", "Another structure of this formula, one from Alexandria in space group P4/mmm too but with its atoms arranged differently, lies 33 meV per atom below the crystal."]}, "run_times": {"this_property": ["Our DFT code, r²SCAN single point with Bader charges (8 atoms, 1,734 k-points, spin-polarised): 24 s on 16 vCPUs (AMD EPYC)."]}}